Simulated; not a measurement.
{"formula": "Sr2Rh7P6", "space_group": "P-42_1m", "property": "Bader charges", "method": {"name": "r²SCAN, with Bader's analysis of the density", "program": "our DFT code", "known_error": "In our tests on over 100 crystals, our DFT code's and VASP's mean charges of an element differed by 0.01 e in the median, and by about 0.3 e at most, in perchlorates, where our DFT code's match a calculation with all the electrons."}, "notes": ["Sites are numbered by element in the order of the structure's list, and are given only where an element's atoms differ by 0.05 e or more.", "A Bader charge is not an oxidation state: in a salt it's usually smaller, and in an alloy it also counts how the atoms share the space.", "Our own script averages the atoms' charges, and gives any maximum of the density on a bond between two like atoms of a non-metal or metalloid to those atoms.", "Electrons between the atoms, as in an electride, count as an atom's unless the density has a maximum there."], "structure": {"cell": {"a": 11.116, "c": 4.107}, "sites": [["Sr", "4e", 0.161, 0.661, 0.2495], ["Rh", "2a", 0, 0, 0], ["Rh", "4e", 0.3469, 0.8469, 0.7384], ["Rh", "8f", 0.0374, 0.2233, 0.7526], ["P", "4e", 0.4272, 0.9272, 0.236], ["P", "8f", 0.1113, 0.1422, 0.2735]], "relaxed_in": "r²SCAN", "starting_structure": "a measured one from the Crystallography Open Database"}, "values": {"mean_charges_e": {"Sr": 1.45, "Rh": -0.24, "P": -0.21}, "charges_of_unlike_sites_e": {"Rh1": -0.06, "Rh2": -0.22, "Rh3": -0.29, "P1": -0.31, "P2": -0.15}, "mean_basin_volumes_Å3": {"Sr": 17.8, "Rh": 17.1, "P": 16.4}}, "ground_state": {"method": "r²SCAN", "program": "our DFT code", "energy_above_hull_meV_per_atom": 7, "magnetic_order": "none"}, "run_times": {"this_property": ["Our DFT code, r²SCAN single point with Bader charges (30 atoms, 192 k-points): 56 s on 16 vCPUs (AMD EPYC)."]}}